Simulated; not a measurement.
{"formula": "Ca3Y3AgS8", "space_group": "R-3m", "property": "relaxed structure and formation energy", "method": {"name": "r²SCAN", "program": "dft", "known_error": "On compounds other than oxides and halides in our tests, it missed measured formation enthalpies by 0.06 eV per atom and volumes by 1.6% on average. Its competing phases and elements may have used any of our builds. Put on one zero, their energies agreed within 0.13 meV per atom in nine of ten, but about one magnetic run in fifty ended in another state."}, "notes": ["A learned potential took the relaxation's first steps, and DFT finished it. No distortion of lower symmetry was looked for, except any that an order of spins or orbitals brings, so the crystal may be unstable against one.", "The hull is built from a list of measured and predicted phases of these elements, in the same method. Most of those were relaxed by a learned potential and then loosely by DFT, which in a few left the potential's cell as it was.", "In our tests the cohesive energies of 22 transition metals missed by 0.4 eV per atom on average, and a compound carries its elements' errors in proportion.", "A label such as S1 counts that element's sites, in the structure's order.", "Our list of phases has no other structure of this formula, so none was compared.", "r²SCAN puts Cu's and Ag's filled d levels too high, so such a compound's gap is typically 0.6 to 1.1 eV too narrow, and can close."], "caution": "Some of these results are doubtful; see the notes after them.", "values": {"formation_energy_eV_per_atom": -2.107, "energy_above_hull_meV_per_atom": 98, "cohesive_energy_eV_per_atom": 5.12, "band_gap_eV": 0.47, "gap_is_direct": false, "least_direct_gap_eV": 0.62, "density_g_per_cm3": 3.56, "volume_Å3_per_atom": 23.34, "magnetic_order": "none", "dimensions_of_bonding": 3, "is_polar": false, "nearest_neighbours_Å": {"Y–S": 2.74, "Ag–S": 2.81, "Ca–S": 2.82}, "neighbours": {"Ag": "6 S at 2.81 Å [AgS₆ octahedron]", "Ca": "6 S (2 at 2.82 and 4 at 2.86 Å) [CaS₆ octahedron]", "Y": "6 S (4 at 2.74 and 2 at 2.77 Å) [YS₆ octahedron]", "S1": "3 Y at 2.77 Å and 3 Ca at 2.82 Å", "S2": "2 Y at 2.74 Å, 1 Ag at 2.81 Å and 2 Ca at 2.86 Å"}, "shortest_distances_of_other_pairs_Å": {"Ag–Y": 3.95, "Ca–Ca": 3.95, "Y–Y": 3.95, "Ag–Ca": 3.97, "Ca–Y": 3.97}, "lowest_mixture_of_other_formulas": [{"formula": "CaY2S4", "space_group": "Pnma", "share_of_atoms": 0.467, "formation_energy_eV_per_atom": -2.424, "structure_is_from": "the Materials Project"}, {"formula": "CaS", "space_group": "Fm-3m", "share_of_atoms": 0.267, "formation_energy_eV_per_atom": -2.461, "structure_is_from": "the Materials Project"}, {"formula": "YAgS2", "space_group": "Pnma", "share_of_atoms": 0.267, "formation_energy_eV_per_atom": -1.566, "structure_is_by_analogy": true}], "energy_above_that_mixture_meV_per_atom": 98}, "structure": {"cell": {"a": 7.891, "c": 19.475}, "sites": [["Ag", "3a", 0, 0, 0], ["Ca", "9d", 0.5, 0, 0.5], ["Y", "9e", 0.5, 0, 0], ["S", "6c", 0, 0, 0.2522], ["S", "18h", 0.1624, 0.8376, 0.5864]], "relaxed_in": "r²SCAN", "before_relaxation": {"source": "a calculated one from the Alexandria database", "space_group": "R-3m", "cell": {"a": 7.912, "c": 19.549}, "sites": [["Ag", "3a", 0, 0, 0], ["Ca", "9d", 0.5, 0, 0.5], ["Y", "9e", 0.5, 0, 0], ["S", "6c", 0, 0, 0.2522], ["S", "18h", 0.1618, 0.8382, 0.5862]]}}, "notes_on_the_results": {"notes": ["With a gap as narrow as this crystal's, r²SCAN can put the wrong valley lowest, as it does in Ge.", "Through its 6 S, Ag shares edges with 6 Ca and 6 Y. Through its 6 S, Ca shares edges with 2 Ag, 4 Ca and 4 Y, and corners with 6 Y. Through its 6 S, Y shares edges with 2 Ag, 4 Ca and 4 Y, and corners with 6 Ca.", "The formation energy is relative to fcc Ag, fcc Ca, hcp Y (ferromagnetic in r²SCAN, unlike the real metal; the moments lower that metal by about 40 meV per Y atom) and orthorhombic S₈.", "No moments survive from a start with parallel spins.", "The band gap is indirect, from the zone-boundary point k = (0, 0.5, 1) to Γ. The least direct gap lies at the zone-boundary point k = (0, 0.5, 1). Here k is in the reciprocal axes of the conventional cell."]}, "run_times": {"relaxation_and_ground_state": ["The learned potential PET-MAD, first guess at the structure, which DFT may not use (15 atoms): 11 s on 4 vCPUs (AMD EPYC).", "r²SCAN single point, 3 runs (15 atoms): from 13 s (3×3×3 k-mesh, spin-polarised) to 16 s (128 k-points) on 4 vCPUs (AMD EPYC), summing to 44 s.", "r²SCAN relaxation (15 atoms, 4×4×4 k-mesh, 4 steps): 11 s on 16 vCPUs (AMD EPYC).", "r²SCAN single point with band energies (15 atoms, 4×4×4 k-mesh, bands at 61 k-points): 14 s on 16 vCPUs (AMD EPYC).", "r²SCAN single point with band energies, 2 runs (15 atoms, 4×4×4 k-mesh): 13 s (bands at 11 k-points) and 19 s (bands at 21 k-points) on 4 vCPUs (AMD EPYC).", "Together these used 12 vCPU-minutes."]}}